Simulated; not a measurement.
{"material": "amorphous SiO₂/largely crystalline HfO₂ with an oxide layer of 75% V and 25% Ta", "family": "dipole layers between amorphous silica and largely crystalline hafnia", "design": {"dopant": "Ta", "codopant": "V", "share": 75}, "added_cations_1e14_per_cm2": {"Ta": 1.81, "V": 5.44}, "method": "Learned potentials made this structure. NEP89 quenched the two films, and PET-MAD relaxed them, and then, with every mass set to 25 u, melted the middle of the stack at 5000 K, held it at 3200 K for 4.5 ps, cooled it to 1400 K in 9 ps and then to 100 K, and relaxed it. r²SCAN at 500 eV (PAW, Γ point, dipole correction) then relaxed it for up to 12 steps, towards 0.12 eV/Å. Atoms tagged 0 stayed where the potentials put them, and those tagged 2 moved as one body. The undoped stacks' and crystalline oxides' values were calculated beforehand in the DFT code, with the same PAW files. A threshold shift is the vacuum step of a blank, which is the same stack with a layer of HfO₂, less this stack's.", "check_against_measurements": "This method missed its check: for six elements, differences between mean shifts were 0.32 V off, where 0.25 was allowed and predicting no change gives 0.44. That supports a large change's direction, and not its size. The other quantities are unchecked. No measured shift was compared for V.", "limits": "There is no silicon channel, gate metal or fixed charge, and the layer was put at the interface by hand. The potentials have no explicit long-range electrostatics. PET-MAD's energies favour large dipoles more than r²SCAN's do, so it probably exaggerates differences between layers. The slab's free faces can set its gap. The melt's height is fixed by an assumed volume for each oxide, which the added thickness mostly repeats.", "note": "This is one small glass. Its step scatters from glass to glass by 0.6 to 1.2 V, depending on the layer, so only the mean of many is a prediction. A state's shares are as the DFT code divides it among the atoms, and another division would give other shares.", "zero_of_the_shifts": "The blank only adds HfO₂ to HfO₂, which should shift nothing, yet its vacuum step lies 0.26 ± 0.05 V from that of the stack with no layer, for an unknown cause. So the zero of these shifts is unsure by about that much, and those from the blank were mostly more negative than the measured ones.", "threshold_shift_of_all_cells_V": {"mean": -0.383, "standard_error": 0.068, "cells": 124, "mean_from_the_stack_with_no_layer": -0.123}, "r2SCAN": {"vacuum_step_hafnia_less_silica_eV": -1.074, "slab_gap_eV": 2.135, "highest_filled_state_shares": {"O": 0.95, "Si": 0.0, "Hf": 0.05, "Ta": 0.0, "V": 0.0}, "lowest_empty_state_shares": {"O": 0.27, "Si": 0.0, "Hf": 0.01, "Ta": 0.02, "V": 0.69}, "threshold_shift_V": 0.326, "largest_force_left_eV_per_angstrom": 0.091, "dopants": {"Ta": {"effective_coordination_number": 4.58, "oxygen_bond_angstrom": 1.904, "share_of_its_oxygens_on_Si": 0.44, "share_of_its_oxygens_on_Hf": 0.11}, "V": {"effective_coordination_number": 3.91, "oxygen_bond_angstrom": 1.712, "share_of_its_oxygens_on_Si": 0.05, "share_of_its_oxygens_on_Hf": 0.68}}, "Si_O_Si_bridges": 44, "oxygens_on_one_Si": 8, "O_O_bonds": 0}, "structure_from_the_learned_potentials": {"cell_angstrom": [10.5, 10.5, 30.0], "elements": "O Si Si O Si Si O O O O O O O O Si Si O Si O O Si O Si O O O O O O O O O Si Si Si Si O Si O O O O O O O O O Si Si Si O O Si O Si Si Si O O Si O Si O O O O O O O O Si O O O O Hf O Hf Hf O O Hf O O Hf O O O O O O O O O Hf O O O O Hf Hf O Hf Hf Hf O O Hf O Hf O O Hf Hf Hf O Hf O Hf Hf O Hf O O O O O O O O O O O O Hf O O Hf O O Hf Hf O O O O Ta O V O O O V O Ta O O O O V V V O O O O O O O O V O", "tags": "0011110101001001111010101000011110000011100111111000010001011110000010012121122121112112222211121212122112222122222112121111111221211112222112121111111111111111111111111111", "positions_angstrom": [[3.792, 8.636, 7.677], [7.759, 6.128, 5.944], [9.84, 1.244, 9.582], [4.847, 10.072, 12.232], [0.167, 8.636, 9.026], [1.685, 7.593, 11.633], [2.529, 9.743, 5.748], [3.948, 5.097, 9.811], [0.84, 8.974, 7.551], [9.582, 7.433, 8.908], [9.82, 1.981, 8.079], [0.315, 0.647, 6.059], [1.231, 8.03, 10.126], [5.934, 2.507, 5.653], [5.158, 8.145, 8.418], [5.876, 3.554, 11.389], [6.704, 4.937, 11.348], [3.22, 1.088, 9.033], [4.426, 3.999, 11.991], [5.305, 6.587, 8.036], [9.167, 1.405, 14.998], [7.894, 6.068, 7.555], [3.28, 4.945, 11.271], [7.062, 10.428, 5.607], [5.992, 2.917, 9.892], [6.581, 5.103, 5.495], [7.075, 1.338, 7.805], [5.059, 8.904, 5.37], [7.426, 7.683, 5.535], [5.151, 8.404, 10.015], [2.096, 9.063, 12.264], [6.174, 0.302, 10.108], [8.315, 5.034, 11.259], [0.003, 4.905, 6.082], [1.467, 10.311, 6.832], [2.9, 5.617, 5.877], [6.392, 8.9, 7.675], [5.436, 4.038, 5.961], [1.915, 4.053, 11.476], [2.901, 6.486, 11.657], [0.495, 1.925, 10.496], [0.161, 3.307, 5.929], [8.515, 2.015, 5.756], [3.405, 9.776, 16.726], [2.421, 1.42, 12.209], [8.559, 1.495, 10.598], [2.909, 2.426, 9.848], [8.31, 2.244, 12.06], [6.068, 1.539, 9.053], [7.073, 1.446, 6.187], [10.377, 5.223, 7.681], [4.625, 1.343, 8.385], [3.629, 8.592, 6.041], [8.806, 4.917, 9.731], [6.535, 8.962, 6.036], [9.963, 1.967, 6.459], [4.356, 5.309, 8.3], [8.787, 2.673, 15.92], [9.2, 5.596, 5.361], [1.877, 2.472, 11.085], [3.468, 10.358, 10.076], [4.951, 9.897, 10.617], [10.063, 10.115, 9.469], [1.372, 5.433, 5.409], [4.016, 4.548, 5.29], [2.956, 5.472, 7.502], [5.168, 4.098, 7.576], [2.117, 0.875, 7.906], [8.879, 1.519, 13.391], [3.246, 7.139, 5.469], [9.157, 5.873, 8.534], [6.696, 2.47, 12.298], [4.224, 7.498, 24.71], [9.677, 3.318, 19.169], [0.727, 10.312, 24.666], [8.649, 3.933, 17.481], [2.082, 8.999, 18.973], [0.726, 3.692, 23.176], [4.227, 8.944, 23.188], [8.994, 3.711, 11.924], [5.978, 5.107, 22.694], [9.429, 6.796, 13.616], [7.772, 9.278, 21.061], [8.454, 0.353, 18.688], [4.226, 3.691, 23.178], [5.557, 5.474, 18.485], [7.645, 4.408, 21.038], [5.978, 10.357, 22.704], [0.726, 5.058, 24.651], [7.724, 10.312, 24.665], [7.728, 5.059, 24.651], [2.476, 5.106, 22.695], [4.525, 3.111, 17.37], [0.594, 6.281, 20.334], [2.334, 10.228, 20.608], [7.724, 2.254, 24.706], [7.143, 2.958, 18.476], [7.724, 7.499, 24.709], [8.636, 5.702, 18.727], [5.975, 6.354, 24.28], [9.5, 10.226, 20.548], [4.224, 2.252, 24.709], [0.726, 8.946, 23.191], [4.504, 2.57, 19.246], [7.003, 6.933, 18.139], [2.477, 2.577, 22.893], [9.476, 7.831, 22.899], [7.726, 8.945, 23.189], [9.475, 10.358, 22.709], [5.786, 5.434, 20.631], [5.975, 7.831, 22.898], [2.475, 10.358, 22.706], [9.475, 6.352, 24.281], [9.474, 1.11, 24.29], [2.476, 6.354, 24.28], [0.686, 9.195, 21.178], [9.526, 4.95, 20.476], [0.726, 2.254, 24.705], [1.127, 2.661, 19.167], [5.975, 1.106, 24.287], [9.875, 8.698, 19.008], [2.307, 5.393, 20.613], [4.019, 6.361, 20.732], [4.121, 9.264, 20.988], [0.813, 3.794, 21.034], [7.343, 5.374, 16.587], [2.994, 1.454, 19.755], [9.475, 2.579, 22.895], [4.23, 10.31, 24.662], [5.408, 4.729, 14.887], [4.227, 5.058, 24.651], [0.089, 6.047, 15.209], [6.735, 7.148, 20.155], [8.23, 1.516, 20.874], [5.966, 9.167, 20.192], [9.477, 5.106, 22.693], [5.974, 2.578, 22.894], [7.725, 3.693, 23.176], [2.476, 7.832, 22.898], [4.603, 3.702, 20.882], [4.548, 4.941, 16.692], [2.476, 1.109, 24.288], [0.586, 0.971, 20.119], [0.726, 7.498, 24.71], [1.149, 6.721, 17.668], [5.812, 0.869, 19.623], [3.15, 10.351, 13.032], [8.141, 8.093, 16.71], [0.76, 8.376, 18.162], [0.23, 0.973, 15.156], [6.014, 9.396, 15.414], [3.666, 8.782, 14.336], [1.056, 5.476, 16.448], [6.039, 8.714, 18.322], [1.738, 0.368, 16.174], [2.651, 5.053, 16.031], [0.597, 7.055, 12.655], [0.277, 4.148, 17.152], [4.65, 7.122, 16.433], [7.482, 1.497, 19.396], [4.45, 8.723, 15.832], [6.962, 5.518, 14.864], [8.681, 6.458, 11.849], [0.701, 9.317, 16.691], [6.992, 7.131, 14.488], [8.3, 0.151, 15.625], [1.643, 1.656, 17.441], [2.853, 0.749, 14.676], [8.34, 4.972, 14.1], [8.931, 8.66, 14.118], [7.779, 9.019, 15.377], [2.623, 4.057, 19.103]]}, "structure_after_r2SCAN": {"cell_angstrom": [10.5, 10.5, 30.0], "elements": "O Si Si O Si Si O O O O O O O O Si Si O Si O O Si O Si O O O O O O O O O Si Si Si Si O Si O O O O O O O O O Si Si Si O O Si O Si Si Si O O Si O Si O O O O O O O O Si O O O O Hf O Hf Hf O O Hf O O Hf O O O O O O O O O Hf O O O O Hf Hf O Hf Hf Hf O O Hf O Hf O O Hf Hf Hf O Hf O Hf Hf O Hf O O O O O O O O O O O O Hf O O Hf O O Hf Hf O O O O Ta O V O O O V O Ta O O O O V V V O O O O O O O O V O", "tags": "0011110101001001111010101000011110000011100111111000010001011110000010012121122121112112222211121212122112222122222112121111111221211112222112121111111111111111111111111111", "positions_angstrom": [[3.792, 8.636, 7.677], [7.759, 6.128, 5.944], [9.825, 1.258, 9.592], [4.851, 10.075, 12.24], [0.165, 8.662, 9.022], [1.67, 7.623, 11.588], [2.529, 9.743, 5.748], [3.93, 5.094, 9.811], [0.84, 8.974, 7.551], [9.615, 7.426, 8.925], [9.82, 1.981, 8.079], [0.315, 0.647, 6.059], [1.303, 8.156, 10.092], [5.934, 2.507, 5.653], [5.158, 8.145, 8.418], [5.845, 3.562, 11.374], [6.634, 4.961, 11.296], [3.222, 1.077, 9.032], [4.392, 3.985, 11.983], [5.305, 6.587, 8.036], [9.196, 1.681, 15.064], [7.894, 6.068, 7.555], [3.245, 4.932, 11.263], [7.062, 10.428, 5.607], [5.982, 2.91, 9.888], [6.581, 5.103, 5.495], [7.075, 1.338, 7.805], [5.059, 8.904, 5.37], [7.426, 7.683, 5.535], [5.156, 8.4, 10.018], [2.167, 8.988, 12.382], [6.176, 0.3, 10.108], [8.242, 5.124, 11.284], [0.003, 4.905, 6.082], [1.467, 10.311, 6.832], [2.9, 5.617, 5.877], [6.392, 8.9, 7.675], [5.436, 4.038, 5.961], [1.896, 4.02, 11.484], [2.834, 6.465, 11.65], [0.506, 1.898, 10.496], [0.161, 3.307, 5.929], [8.515, 2.015, 5.756], [3.5, 10.045, 16.802], [2.422, 1.368, 12.202], [8.574, 1.571, 10.64], [2.914, 2.409, 9.858], [8.297, 2.326, 12.098], [6.065, 1.534, 9.052], [7.073, 1.446, 6.187], [10.377, 5.223, 7.681], [4.625, 1.343, 8.385], [3.629, 8.592, 6.041], [8.813, 4.984, 9.784], [6.535, 8.962, 6.036], [9.963, 1.967, 6.459], [4.356, 5.309, 8.3], [8.708, 2.943, 15.921], [9.2, 5.596, 5.361], [1.883, 2.438, 11.095], [3.477, 10.348, 10.072], [4.954, 9.892, 10.623], [10.015, 10.126, 9.46], [1.372, 5.433, 5.409], [4.016, 4.548, 5.29], [2.956, 5.472, 7.502], [5.168, 4.098, 7.576], [2.117, 0.875, 7.906], [8.868, 1.644, 13.455], [3.246, 7.139, 5.469], [9.157, 5.873, 8.534], [6.674, 2.508, 12.308], [4.152, 7.816, 24.787], [9.786, 3.757, 19.03], [0.655, 10.631, 24.742], [8.636, 4.316, 17.425], [2.063, 9.282, 19.041], [0.654, 4.011, 23.252], [4.155, 9.262, 23.265], [8.913, 3.827, 12.01], [5.907, 5.426, 22.771], [9.375, 7.048, 13.598], [7.7, 9.581, 21.13], [8.335, 0.572, 18.756], [4.154, 4.01, 23.255], [5.473, 5.646, 18.615], [7.59, 4.744, 21.072], [5.906, 10.676, 22.781], [0.654, 5.376, 24.728], [7.652, 10.63, 24.742], [7.656, 5.377, 24.728], [2.405, 5.425, 22.772], [4.515, 3.345, 17.402], [0.542, 6.56, 20.391], [2.275, 10.497, 20.699], [7.652, 2.572, 24.783], [7.24, 3.24, 18.452], [7.652, 7.817, 24.786], [8.499, 6.025, 18.719], [5.903, 6.672, 24.358], [9.423, 10.518, 20.622], [4.152, 2.57, 24.786], [0.654, 9.264, 23.268], [4.386, 2.937, 19.334], [6.773, 7.27, 18.133], [2.405, 2.896, 22.97], [9.404, 8.15, 22.976], [7.654, 9.264, 23.266], [9.403, 10.676, 22.786], [5.714, 5.766, 20.714], [5.903, 8.149, 22.975], [2.404, 10.677, 22.783], [9.403, 6.671, 24.358], [9.402, 1.429, 24.367], [2.404, 6.672, 24.358], [0.614, 9.482, 21.247], [9.454, 5.276, 20.458], [0.654, 2.573, 24.782], [1.112, 2.91, 19.326], [5.904, 1.425, 24.364], [9.856, 9.034, 19.052], [2.256, 5.676, 20.694], [3.927, 6.672, 20.81], [4.074, 9.582, 21.056], [0.73, 4.073, 21.096], [7.078, 5.605, 16.625], [2.956, 1.736, 19.892], [9.403, 2.897, 22.972], [4.158, 10.628, 24.739], [5.425, 4.94, 14.794], [4.155, 5.376, 24.728], [0.369, 6.688, 15.046], [6.558, 7.512, 20.149], [8.245, 1.878, 20.865], [5.906, 9.546, 20.231], [9.405, 5.425, 22.77], [5.902, 2.897, 22.971], [7.653, 4.012, 23.253], [2.405, 8.151, 22.975], [4.515, 4.032, 20.998], [4.681, 5.139, 16.706], [2.404, 1.427, 24.365], [0.52, 1.236, 20.197], [0.654, 7.817, 24.786], [1.033, 7.052, 17.705], [5.746, 1.258, 19.706], [3.182, 10.343, 13.095], [8.116, 8.283, 16.726], [0.733, 8.711, 18.206], [0.294, 1.376, 15.213], [6.11, 9.734, 15.443], [3.804, 8.903, 14.504], [1.115, 5.942, 16.35], [5.985, 9.135, 18.335], [1.755, 0.701, 16.234], [2.766, 5.485, 16.165], [0.425, 7.134, 12.419], [0.127, 4.666, 16.776], [4.953, 7.395, 16.641], [7.433, 1.806, 19.412], [4.596, 9.004, 15.993], [6.958, 5.748, 14.847], [8.482, 6.55, 11.926], [0.733, 9.673, 16.726], [6.978, 7.338, 14.425], [8.468, 0.384, 15.79], [1.66, 1.976, 17.532], [2.872, 0.834, 14.687], [8.497, 5.248, 14.322], [8.901, 8.933, 14.116], [7.85, 9.315, 15.444], [2.605, 4.303, 19.194]]}, "run_times": ["melt and quench of 2 cells with the learned potential PET-MAD, 64 runs (172 atoms): 4,335 to 5,712 s each on 4 vCPUs (AMD EPYC).", "r²SCAN relaxation, 128 runs (172 atoms): 114 to 1,247 s each on 16 vCPUs (AMD EPYC, Intel Xeon).", "HSE06 single point, 4 runs (172 atoms): 740 to 2,369 s each on 16 vCPUs (AMD EPYC, Intel Xeon)."]}